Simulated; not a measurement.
{"formula": "Ta6Nb3Au", "space_group": "P2_1/m", "property": "orbital make-up of the electronic states", "method": {"name": "r²SCAN, with Löwdin's projections of the states", "program": "our DFT code", "known_error": "In our tests on 61 crystals, our DFT code and VASP agreed within 0.05 eV on a centre and 1 point on a share nine times in ten, but another choice of orbitals often changes a share by 10 to 60% of itself, and typically moves a centre by 0.1 eV, or by 0.3 for an early metal's d and 0.7 for a metal's p."}, "notes": ["Our DFT code projects the states on free atoms' orbitals, made orthogonal by Löwdin's method, and our own script averages over energy, so counts and shares are approximate.", "A shell's centre is the mean energy of the middle 80% of its filled states, over all its element's atoms, and its marks are the means around their 10% and 90% points. Its count includes its share of the bonds, so a formally empty shell has one too.", "Energies are from the Fermi level, and states are counted down to −12 eV, or −17 for Ta 5d and Nb 4d. A shell may have gaps between its marks, so its centre is a mean and needn't be a level. Weight in a distant band can pull a mark far out, and the centre too.", "Densities of states are of both spins, and are converged to about 5%, except beside narrow peaks and in dips. Those at the Fermi level are averaged over about 0.1 eV, so beside a steep edge they take in its tail.", "The rest of the states lies in shells that aren't named, such as most elements' outer s, or in no orbital, as between the atoms. Most metals' empty p shells aren't projected on, so their neighbours' counts and shares take in part of that weight.", "These states are calculated without spin–orbit coupling, which would split Au 5d and Ta 5d."], "values": {"filled_shells": {"Ta 5d": {"electrons_per_atom": 4.0, "centre_eV": -1.79, "lower_mark_eV": -4.3, "upper_mark_eV": -0.4}, "Nb 4d": {"electrons_per_atom": 4.3, "centre_eV": -1.8, "lower_mark_eV": -3.7, "upper_mark_eV": -0.4}, "Au 5d": {"electrons_per_atom": 9.4, "centre_eV": -5.72, "lower_mark_eV": -6.2, "upper_mark_eV": -3.7}}, "states_at_the_fermi_level_per_eV_per_atom": 0.85, "mean_states_per_eV_per_atom_in_ranges_from_the_fermi_level": {"−1.5 to 0 eV": 1.32, "−0.3 to 0 eV": 1.02, "0 to 0.3 eV": 0.74, "0 to 1.5 eV": 0.63}, "shares_at_the_fermi_level_percent": {"Ta 5d": 54, "Nb 4d": 29, "Au 5d": 1, "the rest": 15}, "states_at_the_fermi_level_per_eV_per_atom_of_its_element": {"Ta 5d": 0.77, "Nb 4d": 0.83, "Au 5d": 0.13}}, "structure": {"cell": {"a": 8.006, "b": 4.728, "c": 9.895, "beta": 107.27}, "sites": [["Ta", "2e", 0.042, 0.25, 0.3945], ["Ta", "2e", 0.2562, 0.25, 0.9991], ["Ta", "2e", 0.3458, 0.25, 0.2996], ["Ta", "2e", 0.4483, 0.25, 0.591], ["Ta", "2e", 0.6463, 0.25, 0.1944], ["Ta", "2e", 0.8677, 0.25, 0.8013], ["Nb", "2e", 0.1599, 0.25, 0.7021], ["Nb", "2e", 0.7471, 0.25, 0.4988], ["Nb", "2e", 0.9454, 0.25, 0.0971], ["Au", "2e", 0.5614, 0.25, 0.8839]], "relaxed_in": "r²SCAN", "starting_structure": "a calculated one from the Alexandria database"}, "ground_state": {"method": "r²SCAN", "program": "our DFT code", "energy_above_hull_meV_per_atom": 25, "magnetic_order": "none"}, "notes_on_the_results": {"notes": ["Within 1.5 eV of the Fermi level the density of states, per eV and atom and averaged over about 0.1 eV, is highest (1.50) at −1.10 eV. It stays above half of that from −1.83 to +0.13 eV, which reaches beyond those 1.5 eV. Within 1.5 eV of the Fermi level it is lowest (0.38) at +1.45 eV."]}, "run_times": {"this_property": ["Our DFT code, r²SCAN single point with density of states (20 atoms, 160 k-points, 882-point k-mesh for the density of states): 2.9 min on 16 vCPUs (Intel Xeon)."]}}